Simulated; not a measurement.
{"formula": "Sc6NbO12", "space_group": "R-3", "property": "surface energy and work function", "of": {"face": "(0 0 0 1)", "termination": "3 O, with 3 O at 0.52 Å and 3 Sc at 0.83 Å beneath it as cut"}, "method": {"name": "r²SCAN on a slab", "program": "dft", "known_error": "In our r²SCAN tests on four faces of Fe and Ni, work functions were 0.25 to 1.0 eV too low, and Fe's mean surface energy matched measurement; other magnets' are untested."}, "notes": ["The slab was started in the crystal's magnetic order, and no other was tried at the face.", "The surface stress is rough: in our test on one face of a metal, it went from 0.8 to 1.9 N/m with the mesh and the thickness.", "The cut breaks 16.1 Sc–O (2.14 to 2.19 Å) bonds per nm², for the two new faces together.", "The slab is bare and stoichiometric. A learned potential (PET-OMat) chose its cut and starting positions, from which r²SCAN relaxed it. A reconstruction may have been missed, and no other thickness was tried.", "The remaining notes are on the crystal's structure and ground state.", "r²SCAN can give a metal moments that are too large, or that the real one lacks, and can choose the wrong order."], "caution": "The crystal's structure or ground state is in some doubt; see the notes after the results.", "structure": {"cell": {"a": 9.28, "c": 8.731}, "sites": [["Sc", "18f", 0.0352, 0.2516, 0.642], ["Nb", "3a", 0, 0, 0], ["O", "18f", 0.0263, 0.1935, 0.8803], ["O", "18f", 0.026, 0.2146, 0.394]], "relaxed_in": "r²SCAN", "starting_structure": "a calculated one from the Alexandria database", "slab": {"atoms": 76, "thickness_A": 11.6, "surface_cell": {"a": 9.28, "b": 9.28, "gamma": 60.0}}}, "values": {"surface_energy_J_per_m2": 0.85, "work_function_eV": 6.58, "tensile_surface_stress_averaged_over_directions_N_per_m": 2.7, "outer_atoms_move_out_from_slab_middle_A": {"O": -0.11}}, "ground_state": {"method": "r²SCAN", "program": "dft", "energy_above_hull_meV_per_atom": 72, "magnetic_order": "ferromagnetic", "kind_of_order_is_decided_in_this_method": false}, "notes_on_the_results": {"notes": ["The remaining notes are on the crystal's structure and ground state.", "The magnetic order is undecided, since the lowest states are too close to rank with confidence.", "The ground state's Fermi level lies about 0.2 eV below a gap of about 4.0 eV, with 1 hole between them for every 19 atoms. The crystal's carriers and moments are those of holes in its anions' p bands. A functional without exact exchange spreads such holes too far, and so can a hybrid on the same symmetric structure. A real crystal would probably trap them, on single anions or in bonds between two, and not be a magnetic metal."]}, "run_times": {"this_property": ["The learned potential PET-OMat, first guess at the structure, which DFT may not use (19 atoms): 8 s on 4 vCPUs (AMD EPYC).", "The learned potential PET-OMat, screening and relaxations of candidate slabs, 6 runs: from 9 s (at most 96 atoms) to 8.4 min (at most 96 atoms, 12 faces) on 16 vCPUs (AMD EPYC), summing to 17 min.", "r²SCAN relaxation in a fixed cell, 3 runs (spin-polarised, cell with vacuum): from 1.8 min (76 atoms, 16 k-points, 11 steps) to 15 min (114 atoms, 12 k-points, 20 steps) on 16 vCPUs (AMD EPYC), summing to 25 min.", "r²SCAN single point, 6 runs (spin-polarised): from 53 s (76 atoms, 36 k-points, cell with vacuum) to 5.5 min (114 atoms, 27 k-points, cell with vacuum) on 16 vCPUs (AMD EPYC), summing to 18 min.", "r²SCAN single point with band energies, 2 runs (114 atoms, spin-polarised, cell with vacuum): 6.8 min (27 k-points, bands at 11 k-points) and 7.7 min (28 k-points, bands at 17 k-points) on 16 vCPUs (AMD EPYC).", "Together these used 20 vCPU-hours.", "These runs were for 3 cuts of its faces together."]}}